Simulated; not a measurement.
{"formula": "YS2", "space_group": "C2/m", "property": "Seebeck coefficient against doping and temperature", "of": {"carriers": "holes"}, "method": {"name": "Boltzmann equation at a constant relaxation time, on HSE06's bands with spin–orbit coupling, as our own script fitted them to its levels and r²SCAN's", "program": "The DFT code and BoltzTraP2 26.3.1", "known_error": "In our only tests with gaps over 1 eV in r²SCAN, on three oxides and TiCoSb, whose gaps reach 2.2 eV, it fell short of all 14 measured coefficients, typically by a third."}, "notes": ["BoltzTraP2 interpolated the bands from 452 k-points that symmetry leaves distinct, and misses further points near the edges by about 1 meV.", "Each mass is that of one parabolic band with as many holes and the same conductivity or Seebeck coefficient.", "The values without an axis are for grains of all orientations side by side. In so low a symmetry the axes are the conductivity's principal ones, which are found anew at each doping and temperature.", "While one sign of carrier conducts, the coefficient depends on how the relaxation time changes with energy, and not on its length. The second set of values has scattering in proportion to the density of states, which in doped crystals missed measurements by more, nearly always falling short, and sometimes had the wrong sign.", "Doping only moves the Fermi level in the static crystal's bands, which is crude at 10²¹ per cm³. Phonon drag and polarons are left out, and whether the crystal can be so doped or so heated isn't calculated.", "The remaining notes are on the crystal's structure and ground state.", "The gap in r²SCAN is typically 20 to 30% too narrow, by our tests."], "caution": "Some of these results are doubtful; see the notes after them.", "values": {"net_doping_per_cm3": [1e+18, 1e+19, 1e+20, 1e+21], "seebeck_coefficient_microvolt_per_K": {"300 K": [599, 402, 209, 78], "600 K": [700, 502, 308, 142], "900 K": [762, 564, 368, 186]}, "seebeck_coefficient_with_scattering_by_density_of_states_microvolt_per_K": {"300 K": [556, 358, 164, 43], "600 K": [641, 443, 248, 89], "900 K": [699, 501, 305, 129]}, "seebeck_coefficient_by_axis_microvolt_per_K": {"best conducting": {"300 K": [589, 391, 199, 76], "600 K": [694, 497, 303, 144], "900 K": [763, 565, 369, 191]}, "second": {"300 K": [623, 425, 232, 85], "600 K": [715, 517, 320, 139], "900 K": [762, 563, 366, 175]}, "third": {"300 K": [603, 405, 212, 66], "600 K": [694, 496, 301, 137], "900 K": [758, 560, 364, 186]}}, "conductivity_over_relaxation_time_1e18_per_ohm_m_s": {"300 K": [0.024, 0.24, 2.3, 18], "600 K": [0.02, 0.2, 2.0, 18], "900 K": [0.018, 0.18, 1.8, 17]}, "conductivity_over_relaxation_time_by_axis_1e18_per_ohm_m_s": {"best conducting": {"300 K": [0.044, 0.44, 4.1, 28], "600 K": [0.034, 0.34, 3.3, 29], "900 K": [0.03, 0.3, 3.0, 28]}, "second": {"300 K": [0.017, 0.17, 1.7, 18], "600 K": [0.017, 0.17, 1.7, 17], "900 K": [0.016, 0.16, 1.6, 15]}, "third": {"300 K": [0.011, 0.11, 1.1, 7.6], "600 K": [0.0091, 0.091, 0.89, 7.5], "900 K": [0.008, 0.08, 0.79, 7.2]}}, "fermi_level_below_the_valence_band_top_eV": {"300 K": [-0.12, -0.06, 0.0, 0.12], "600 K": [-0.3, -0.18, -0.06, 0.11], "900 K": [-0.5, -0.32, -0.14, 0.07]}, "conductivity_mass_in_electron_masses": {"300 K": [1.2, 1.2, 1.2, 1.6], "600 K": [1.4, 1.4, 1.4, 1.6], "900 K": [1.6, 1.6, 1.6, 1.7]}, "seebeck_mass_in_electron_masses": {"300 K": [2.3, 2.3, 2.2, 2.7], "600 K": [2.5, 2.5, 2.5, 2.8], "900 K": [2.7, 2.7, 2.7, 2.8]}, "highest_power_factor_over_relaxation_time_1e10_W_per_m_K2_s": {"300 K": 11, "600 K": 35, "900 K": 58}, "doping_at_that_power_factor_per_cm3": {"300 K": 2e+20, "600 K": 1e+21, "900 K": 1e+21}, "seebeck_coefficient_at_that_power_factor_microvolt_per_K": {"300 K": 150, "600 K": 142, "900 K": 186}, "gap_of_these_bands_eV": 2.85}, "structure": {"cell": {"a": 8.836, "b": 4.281, "c": 7.324, "beta": 95.53}, "sites": [["Y", "4i", 0.1779, 0, 0.2216], ["S", "4i", 0.1365, 0, 0.8466], ["S", "4i", 0.3925, 0, 0.5449]], "relaxed_in": "r²SCAN", "starting_structure": "a calculated one from the Open Quantum Materials Database"}, "ground_state": {"method": "r²SCAN", "program": "dft", "energy_above_hull_meV_per_atom": 3, "magnetic_order": "none"}, "notes_on_the_results": {"notes": ["The bands are r²SCAN's, corrected by a fit to HSE06's own levels at 66 k-points. Near the edges the fit misses a point that is left out of it by about 4 meV, on average.", "The bands have a gap of 2.85 eV, against a gap of 2.20 eV in r²SCAN with spin–orbit coupling.", "Within 0.3 eV of their top, the valence bands have maxima at the zone-boundary point k = (1, 0, −0.5) (one valley) and at the zone-boundary point k = (1, 0, −0.5) (one valley, 0.09 eV lower). Here k is in the reciprocal axes of the conventional cell. Valleys with a barrier of under 15 meV between them count as one.", "The highest power factor is sought among the dopings of 10¹⁷ to 10²¹ per cm³ that give the coefficient the carriers' own sign, and leave the Fermi level within 0.5 eV of the gap. At 600 and 900 K it is still rising at one of those limits."]}, "run_times": {"this_property": ["r²SCAN+SOC single point with band energies, 6 runs (6 atoms, 72 k-points): from 6 s (bands at 18 k-points) to 13 s (bands at 149 k-points) on 16 vCPUs (AMD EPYC), summing to 58 s.", "r²SCAN+SOC single point with band energies (6 atoms, 72 k-points, bands at 7 k-points): 22 s on 4 vCPUs (Intel Xeon).", "Gaussian-process model of a hybrid's correction to the bands, 3 runs: 2 to 3 s each on 4 vCPUs (Intel Xeon), summing to 7 s.", "HSE06+SOC single point with band energies, 2 runs (6 atoms, 50 k-points, light settings): 40 s (bands at 20 k-points) and 47 s (bands at 28 k-points) on 16 vCPUs (AMD EPYC).", "BoltzTraP2, band interpolation and Boltzmann transport (6 atoms, 7 bands, 452 irreducible k-points): 10 s on 4 vCPUs (Intel Xeon).", "BoltzTraP2, band interpolation and search for valleys (6 atoms, 7 bands, 452 irreducible k-points): 6 s on 4 vCPUs (Intel Xeon).", "Together these used 42 vCPU-minutes."]}}